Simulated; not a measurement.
{"series": "Responses to fields and strains: Hf0.5Zr0.5O2 with n Si on cation sites and 1 uncompensated anion vacancy, in a cell of 32 formula units, stress-free", "what_changes": "the number n", "about": "These values are gathered from the members' own records, and the series may have further members that aren't given here. A pair of members is compared in the methods that have both. The methods disagree on it if two put it in opposite orders, each by more than any stated margin, and it's otherwise too close to tell if one is within that margin. Signs are counted likewise. A percentage is null where the mean size is within the margin. Agreement between methods doesn't show that they're right.", "quantities": [{"quantity": "the polar phase's mean static permittivity", "methods_and_checks": ["DFT, for one domain at 0 K, from structures that the learned potential PET-MAD proposed. Each functional has its own relaxations. Against measurements, the static permittivity of stress-free cells in r²SCAN+rVV10 had errors of −31 to +145% (8 values) in HfO2 and its alloys and −11 to +27% (6 values) in ZrO2 and its alloys."], "members": [{"member": "n = 0 (Hf16Zr16O63)", "r²SCAN+rVV10": 22.9, "r²SCAN": 23.6, "PBEsol": 24.2, "LDA": 22.8, "HSE06": 22.6}, {"member": "n = 1 (Zr16Hf15SiO63)", "r²SCAN+rVV10": 22.9, "r²SCAN": 23.6, "PBEsol": 24.3, "LDA": 23.0, "HSE06": 22.7}, {"member": "n = 2 (Hf15Zr15Si2O63)", "note": "In r²SCAN and HSE06 the polar cell lies 26 to 27% of the way from the pure phase to the tetragonal phase, so its piezoelectric constants can be far from an undistorted one's.", "r²SCAN+rVV10": 25.7, "r²SCAN": 26.8, "PBEsol": 27.2, "LDA": 25.8, "HSE06": 26.0}], "agreement": {"margin": 0.3, "all methods": {"on_each_member's_sign": {"agree": 3, "disagree": 0}, "on_each_pair's_order": {"agree": 2, "disagree": 0, "too_close_to_tell": 1}}, "r²SCAN against r²SCAN+rVV10": {"on_each_member's_sign": {"agree": 3, "disagree": 0}, "on_each_pair's_order": {"agree": 2, "disagree": 0, "too_close_to_tell": 1}, "mean_difference": 0.833, "mean_absolute_difference_as_percent_of_the_mean_size": 3.5, "mean_absolute_difference_in_changes_between_members_as_percent_of_their_mean_size": 14.3}, "PBEsol against r²SCAN+rVV10": {"on_each_member's_sign": {"agree": 3, "disagree": 0}, "on_each_pair's_order": {"agree": 2, "disagree": 0, "too_close_to_tell": 1}, "mean_difference": 1.4, "mean_absolute_difference_as_percent_of_the_mean_size": 5.9, "mean_absolute_difference_in_changes_between_members_as_percent_of_their_mean_size": 7.1}, "LDA against r²SCAN+rVV10": {"on_each_member's_sign": {"agree": 3, "disagree": 0}, "on_each_pair's_order": {"agree": 2, "disagree": 0, "too_close_to_tell": 1}, "mean_difference": 0.0333, "mean_absolute_difference_as_percent_of_the_mean_size": 0.4, "mean_absolute_difference_in_changes_between_members_as_percent_of_their_mean_size": 7.1}, "HSE06 against r²SCAN+rVV10": {"on_each_member's_sign": {"agree": 3, "disagree": 0}, "on_each_pair's_order": {"agree": 2, "disagree": 0, "too_close_to_tell": 1}, "mean_difference": -0.0667, "mean_absolute_difference_as_percent_of_the_mean_size": 1.1, "mean_absolute_difference_in_changes_between_members_as_percent_of_their_mean_size": 21.4}}}, {"quantity": "the polar phase's e33, in C/m²", "methods_and_checks": ["DFT, for one domain at 0 K, from structures that the learned potential PET-MAD proposed. Each functional has its own relaxations. Signs are for an axis along the polarisation, as counted from the fluorite structure. This quantity wasn't checked against measurements in HfO2 or ZrO2."], "members": [{"member": "n = 0 (Hf16Zr16O63)", "r²SCAN+rVV10": -1.69, "r²SCAN": -1.53, "PBEsol": -1.61, "LDA": -1.8, "HSE06": -1.48}, {"member": "n = 1 (Zr16Hf15SiO63)", "r²SCAN+rVV10": -1.25, "r²SCAN": -1.13, "PBEsol": -1.16, "LDA": -1.34, "HSE06": -1.12}, {"member": "n = 2 (Hf15Zr15Si2O63)", "note": "In r²SCAN and HSE06 the polar cell lies 26 to 27% of the way from the pure phase to the tetragonal phase, so its piezoelectric constants can be far from an undistorted one's.", "r²SCAN+rVV10": -1.51, "r²SCAN": -1.66, "PBEsol": -1.47, "LDA": -1.43, "HSE06": -1.86}], "agreement": {"margin": 0.015, "all methods": {"on_each_member's_sign": {"agree": 3, "disagree": 0}, "on_each_pair's_order": {"agree": 2, "disagree": 1}}, "r²SCAN against r²SCAN+rVV10": {"on_each_member's_sign": {"agree": 3, "disagree": 0}, "on_each_pair's_order": {"agree": 2, "disagree": 1}, "mean_difference": 0.0433, "mean_absolute_difference_as_percent_of_the_mean_size": 9.7, "mean_absolute_difference_in_changes_between_members_as_percent_of_their_mean_size": 70.5}, "PBEsol against r²SCAN+rVV10": {"on_each_member's_sign": {"agree": 3, "disagree": 0}, "on_each_pair's_order": {"agree": 3, "disagree": 0}, "mean_difference": 0.07, "mean_absolute_difference_as_percent_of_the_mean_size": 4.7, "mean_absolute_difference_in_changes_between_members_as_percent_of_their_mean_size": 11.4}, "LDA against r²SCAN+rVV10": {"on_each_member's_sign": {"agree": 3, "disagree": 0}, "on_each_pair's_order": {"agree": 3, "disagree": 0}, "mean_difference": -0.04, "mean_absolute_difference_as_percent_of_the_mean_size": 6.3, "mean_absolute_difference_in_changes_between_members_as_percent_of_their_mean_size": 43.2}, "HSE06 against r²SCAN+rVV10": {"on_each_member's_sign": {"agree": 3, "disagree": 0}, "on_each_pair's_order": {"agree": 2, "disagree": 1}, "mean_difference": -0.00333, "mean_absolute_difference_as_percent_of_the_mean_size": 15.5, "mean_absolute_difference_in_changes_between_members_as_percent_of_their_mean_size": 127.3}}}, {"quantity": "the polar phase's d33 with its plane clamped, in pm/V", "methods_and_checks": ["DFT, for one domain at 0 K, from structures that the learned potential PET-MAD proposed. Each functional has its own relaxations. Signs are for an axis along the polarisation, as counted from the fluorite structure. This quantity wasn't checked against measurements in HfO2 or ZrO2."], "members": [{"member": "n = 0 (Hf16Zr16O63)", "r²SCAN+rVV10": -4.55, "r²SCAN": -4.04, "PBEsol": -4.49, "LDA": -4.93, "HSE06": -3.8}, {"member": "n = 1 (Zr16Hf15SiO63)", "r²SCAN+rVV10": -3.37, "r²SCAN": -3.04, "PBEsol": -3.26, "LDA": -3.65, "HSE06": -2.92}, {"member": "n = 2 (Hf15Zr15Si2O63)", "note": "In r²SCAN and HSE06 the polar cell lies 26 to 27% of the way from the pure phase to the tetragonal phase, so its piezoelectric constants can be far from an undistorted one's. The polar phase's softest strain has a modulus of 33 GPa in r²SCAN+rVV10, 18 GPa in r²SCAN, 30 GPa in PBEsol, 41 GPa in LDA and 5 GPa in HSE06, so the constants d that involve it are uncertain.", "r²SCAN+rVV10": -4.74, "r²SCAN": -6.71, "PBEsol": -5.02, "LDA": -4.25, "HSE06": -15.24}], "agreement": {"margin": 0.05, "all methods": {"on_each_member's_sign": {"agree": 3, "disagree": 0}, "on_each_pair's_order": {"agree": 2, "disagree": 1}}, "r²SCAN against r²SCAN+rVV10": {"on_each_member's_sign": {"agree": 3, "disagree": 0}, "on_each_pair's_order": {"agree": 3, "disagree": 0}, "mean_difference": -0.377, "mean_absolute_difference_as_percent_of_the_mean_size": 22.2, "mean_absolute_difference_in_changes_between_members_as_percent_of_their_mean_size": 181.0}, "PBEsol against r²SCAN+rVV10": {"on_each_member's_sign": {"agree": 3, "disagree": 0}, "on_each_pair's_order": {"agree": 3, "disagree": 0}, "mean_difference": -0.0367, "mean_absolute_difference_as_percent_of_the_mean_size": 3.6, "mean_absolute_difference_in_changes_between_members_as_percent_of_their_mean_size": 28.5}, "LDA against r²SCAN+rVV10": {"on_each_member's_sign": {"agree": 3, "disagree": 0}, "on_each_pair's_order": {"agree": 2, "disagree": 1}, "mean_difference": -0.0567, "mean_absolute_difference_as_percent_of_the_mean_size": 9.1, "mean_absolute_difference_in_changes_between_members_as_percent_of_their_mean_size": 63.5}, "HSE06 against r²SCAN+rVV10": {"on_each_member's_sign": {"agree": 3, "disagree": 0}, "on_each_pair's_order": {"agree": 3, "disagree": 0}, "mean_difference": -3.1, "mean_absolute_difference_as_percent_of_the_mean_size": 92.4, "mean_absolute_difference_in_changes_between_members_as_percent_of_their_mean_size": 821.2}}}, {"quantity": "the tetragonal phase's mean static permittivity", "methods_and_checks": ["DFT, for one domain at 0 K, from structures that the learned potential PET-MAD proposed. Each functional has its own relaxations. Against measurements, the static permittivity of stress-free cells in r²SCAN+rVV10 had errors of −31 to +145% (8 values) in HfO2 and its alloys and −11 to +27% (6 values) in ZrO2 and its alloys."], "members": [{"member": "n = 0 (Hf16Zr16O63)", "r²SCAN+rVV10": 60.9, "r²SCAN": 78.0, "PBEsol": 65.3, "LDA": 47.8, "HSE06": 62.9}, {"member": "n = 1 (Zr16Hf15SiO63)", "r²SCAN+rVV10": 49.9, "r²SCAN": 72.9, "PBEsol": 50.6, "LDA": 36.8, "HSE06": 62.6}, {"member": "n = 2 (Hf15Zr15Si2O63)", "note": "In every method the tetragonal cell has distorted with the cell's own period, and only 65 to 69% of the Hf and Zr that could have eight bonds keep them. That can halve its permittivity. In r²SCAN+rVV10 the tetragonal cell would deform if it were wholly free, so its permittivity is only that of a held cell. The other methods weren't tested for that.", "PBEsol": 61.7, "LDA": 48.6, "HSE06": 45.0}]}, {"quantity": "the monoclinic phase's mean static permittivity", "methods_and_checks": ["DFT, for one domain at 0 K, from structures that the learned potential PET-MAD proposed. Each functional has its own relaxations. Against measurements, the static permittivity of stress-free cells in r²SCAN+rVV10 had errors of −31 to +145% (8 values) in HfO2 and its alloys and −11 to +27% (6 values) in ZrO2 and its alloys."], "members": [{"member": "n = 0 (Hf16Zr16O63)", "r²SCAN+rVV10": 18.5, "r²SCAN": 18.8, "PBEsol": 19.4, "LDA": 18.5, "HSE06": 18.0}, {"member": "n = 1 (Zr16Hf15SiO63)", "note": "Its own record lists a doubt. In LDA the monoclinic phase's gap is under 0.6 eV, where a functional's error in the gap can weigh heavily on the responses.", "r²SCAN+rVV10": 18.4, "r²SCAN": 18.6, "PBEsol": 19.4, "LDA": 19.2, "HSE06": 17.9}, {"member": "n = 2 (Hf15Zr15Si2O63)", "r²SCAN+rVV10": 18.4, "r²SCAN": 18.8, "PBEsol": 19.3, "LDA": 18.7, "HSE06": 18.2}], "agreement": {"margin": 0.2, "all methods": {"on_each_member's_sign": {"agree": 3, "disagree": 0}, "on_each_pair's_order": {"agree": 0, "disagree": 1, "too_close_to_tell": 2}}, "r²SCAN against r²SCAN+rVV10": {"on_each_member's_sign": {"agree": 3, "disagree": 0}, "on_each_pair's_order": {"agree": 0, "disagree": 0, "too_close_to_tell": 3}, "mean_difference": 0.3, "mean_absolute_difference_as_percent_of_the_mean_size": 1.6, "mean_absolute_difference_in_changes_between_members_as_percent_of_their_mean_size": null}, "PBEsol against r²SCAN+rVV10": {"on_each_member's_sign": {"agree": 3, "disagree": 0}, "on_each_pair's_order": {"agree": 0, "disagree": 0, "too_close_to_tell": 3}, "mean_difference": 0.933, "mean_absolute_difference_as_percent_of_the_mean_size": 5.1, "mean_absolute_difference_in_changes_between_members_as_percent_of_their_mean_size": null}, "LDA against r²SCAN+rVV10": {"on_each_member's_sign": {"agree": 3, "disagree": 0}, "on_each_pair's_order": {"agree": 0, "disagree": 0, "too_close_to_tell": 3}, "mean_difference": 0.367, "mean_absolute_difference_as_percent_of_the_mean_size": 2.0, "mean_absolute_difference_in_changes_between_members_as_percent_of_their_mean_size": null}, "HSE06 against r²SCAN+rVV10": {"on_each_member's_sign": {"agree": 3, "disagree": 0}, "on_each_pair's_order": {"agree": 0, "disagree": 0, "too_close_to_tell": 3}, "mean_difference": -0.4, "mean_absolute_difference_as_percent_of_the_mean_size": 2.2, "mean_absolute_difference_in_changes_between_members_as_percent_of_their_mean_size": null}}}]}